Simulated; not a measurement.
{"formula": "Rb2PbBe2F8", "space_group": "R-3m", "property": "refractive index and optical absorption", "method": {"name": "r²SCAN by independent particles, moved to HSE06's gap, without excitons, local fields, phonons or spin–orbit coupling", "program": "dft", "known_error": "In our tests on 54 crystals with direct gaps over 1.2 eV, it missed the refractive index measured below the gap by 3% on average, while Abbe numbers were about a quarter too high, and absorption near the edge was often only half the measured."}, "notes": ["If p, d or f levels of Pb form a band edge, spin–orbit coupling mixes them, which can shrink the spread between polarisations.", "The onsets share the error of HSE06's gap. In our tests on ten halides of Tl or Pb, HSE06 without spin–orbit coupling missed the measured gap by 0.3 eV on average, either way.", "In our tests on five halides of Tl or Pb, HSE06's gap with the coupling was 0.4 to 1.0 eV narrower than the measured one.", "Coordinates of k are in the reciprocal axes of the conventional cell.", "The remaining notes are on the crystal's structure and ground state.", "Without spin–orbit coupling, the gap in r²SCAN of a halide of Tl or Pb is typically about 10% too narrow.", "With spin–orbit coupling a gap in r²SCAN is usually too narrow, so it needn't be nearer the real one than the gap without."], "caution": "Some of these results are doubtful; see the notes after them.", "structure": {"cell": {"a": 5.496, "c": 21.408}, "sites": [["Rb", "6c", 0, 0, 0.202], ["Pb", "3a", 0, 0, 0], ["Be", "6c", 0, 0, 0.3983], ["F", "6c", 0, 0, 0.327], ["F", "18h", 0.1544, 0.8456, 0.5771]], "relaxed_in": "r²SCAN", "starting_structure": "a calculated one, made by putting other elements into a structure from the Materials Project or the Crystallography Open Database and relaxing it with the learned potential PET-OMat"}, "values": {"refractive_index_at_long_wavelengths": 1.53, "electronic_permittivity": 2.35, "refractive_index_at_589_nm": 1.55, "refractive_index_at_589_nm_by_polarisation": {"across c": 1.54, "along c": 1.55}, "birefringence_at_long_wavelengths": 0.009, "birefringence_at_589_nm": 0.008, "abbe_number": 64, "onset_of_direct_absorption_at_1_per_μm_eV": 7.24, "onset_above_band_gap_eV": 0.07, "onset_of_direct_absorption_at_10_per_μm_eV": 7.27, "direct_absorption_at_589_nm_per_μm": 0, "efficiency_of_an_ideal_solar_cell_0.5_μm_thick_by_direct_absorption_percent": 0.0}, "ground_state": {"method": "r²SCAN", "program": "dft", "energy_above_hull_meV_per_atom": 0, "magnetic_order": "none"}, "notes_on_the_results": {"notes": ["Every transition is moved up by 0.99 eV, which makes the least direct gap 7.24 eV, as in HSE06. The band gap in HSE06 is 7.17 eV, and without phonons nothing is absorbed between the two.", "The transition across r²SCAN's least direct gap, at the zone-boundary point k = (0.5, 0, 0.5), is allowed: its Kane energy 2|p|²/m is 1.89 eV, as a mean over polarisations (2.8 across c and 0.02 along c).", "Some polarisation reaches 1 per μm at 7.24 eV, and at 8.14 eV all of them do, a spread of 0.91 eV. By axis, it is first reached at 7.24 eV across c and 8.14 eV along c.", "Up to 14 eV, the mean ε₂, smoothed by 0.1 eV, has 6 peaks, of which the lowest in energy and the most prominent are 1.9 at 7.5 eV, 2.5 at 8.2 eV, 3.6 at 9.3 eV and 2.0 at 13.6 eV.", "Spin–orbit coupling, which is left out, narrows the least direct gap by 0.71 eV, and may move the onsets by as much."]}, "run_times": {"this_property": ["HSE06 single point with band energies (13 atoms, 36 k-points, bands at 2 k-points): 19 s on 16 vCPUs (Intel Xeon).", "r²SCAN single point with independent-particle optics (13 atoms, 108 k-points, 89 bands, k·p interpolation between the k-points): 38 s on 4 vCPUs (Intel Xeon).", "r²SCAN single point with independent-particle optics (13 atoms, 108 k-points, 1 k-point for the optics, 28 empty bands): 7 s on 4 vCPUs (Intel Xeon).", "Together these used 8.1 vCPU-minutes."]}}